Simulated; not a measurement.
{"formula": "CsSmSiS4", "space_group": "P2_12_12_1", "property": "point defect", "of": {"defect": "Cs vacancy"}, "method": {"name": "HSE06 supercell at one k-point, with the atoms held where r²SCAN+rVV10 left them after a search in PBEsol, and corrected for its size", "program": "VASP 6.6.1, with our DFT code for the band gap and the permittivities, and pydefect 0.10.1 for the correction", "known_error": "This sort of defect wasn't checked systematically, but donors' levels deeper than 0.1 eV were 0.3 eV from measured ones on average, and anion vacancies' 0.5 eV; it binds localised holes less deeply than our study in r²SCAN, by up to 2 eV in the widest gaps."}, "notes": ["Charges from +1 to −1 were calculated, in a supercell of 112 atoms whose images lie 13.4 Å apart. There, at one mean-value k-point, away from Γ, VASP relaxed five defect structures with PBEsol, and then, with r²SCAN+rVV10, the best at each charge that the defect held. A relaxation stops, often at its first step in the second functional, once it is predicted to gain under 4 meV more in the first or 8 meV in the second, and that gain is counted. One that runs out of steps may have up to 50 meV left. The size correction (after Kumagai and Oba) uses a static permittivity of 6.3 to 11.0 by axis.", "The remaining notes are on the crystal's structure and ground state.", "Sm is calculated as trivalent, with its 4f electrons held in the core, so their moment and levels are left out. Its PAW file is pslibrary's, regenerated with an added f projector that was set by agreement with VASP.", "Sm's empty 4f level may really lie below the conduction band, and narrow the gap.", "The gap in r²SCAN+rVV10 is usually too narrow, unless a real 4f level lies inside it."], "caution": "Some of these results are doubtful; see the notes after them.", "structure": {"cell": {"a": 6.378, "b": 6.708, "c": 17.629}, "sites": [["Cs", "4a", -0.0032, 0.0098, 0.0325], ["Sm", "4a", 0.2069, 0.5164, 0.728], ["Si", "4a", 0.2109, 0.0182, 0.3353], ["S", "4a", 0.0517, 0.5147, 0.0933], ["S", "4a", 0.0698, 0.7489, 0.8564], ["S", "4a", 0.1061, 0.246, 0.8482], ["S", "4a", 0.1181, 0.0651, 0.221]], "relaxed_in": "r²SCAN+rVV10", "starting_structure": "a measured one from the Crystallography Open Database"}, "values": {"host_band_gap_eV": 3.82, "stable_charges": [0, -1], "further_charges_may_be_stable": true, "transition_levels": [{"charges": "0/-1", "above_valence_band_eV": null, "below_conduction_band_eV": null}]}, "ground_state": {"method": "r²SCAN+rVV10", "program": "our DFT code", "energy_above_hull_meV_per_atom": 0, "magnetic_order_without_4f_moments": "none"}, "notes_on_the_results": {"notes": ["VASP then ran HSE06 on two of the defect's structures and on the perfect cell, with the atoms held. Those are the states that were stable in r²SCAN or might become so, and the hybrid hasn't tested any other charge. The valence-band top is the perfect cell's highest level, moved by r²SCAN's step from its k-point to the true top, and the gap of 3.8 eV is HSE06's by our DFT code. The 4f electrons of Sm are held in the core, so any band edge, level or trapping that they would bring is left out.", "As the Fermi level rises through the gap, the defect's charge goes from 0 to −1. (0/−1) isn't settled: at a charge of 0, the study in r²SCAN, with self-interaction taken out, traps its hole, and the hybrid binds it less than that study does, and by under 0.6 eV if at all, on a structure from that study. It isn't known whether the defect can turn positive.", "Counting from the valence-band top, the study from r²SCAN+rVV10's energies, in the same gap, has (0/−1) at 0.69 eV. That study's energy at a charge of 0 isn't plain r²SCAN's, whose self-interaction tends to spread a carrier. The trapped hole's energy is taken from its orbital, as calculated in the same structure without that carrier.", "At a charge of −1, its 9 nearest S (at first 3.43 to 4.18 Å away) move by under 0.05 Å on average, and its nearest Si (at first 3.95 Å away) moves by under 0.05 Å on average.", "With self-interaction taken out, the study in r²SCAN traps a hole 0.69 eV from the valence-band top, at a charge of 0. Methods can differ by half an eV or more on such a carrier, even on one structure.", "These further numbers aren't settled. A state at a charge of 0 isn't counted, since a carrier is bound less than in r²SCAN with its self-interaction taken out. If it is counted, then by HSE06's own states, at 0 and −1, (0/−1) lies 0.37 eV above the valence-band top.", "No starting structure put a second hole into the first one's distortion, so a state with two may lie lower than any here, which would deepen its level or add one.", "HSE06 often makes so wide a gap too narrow, by a few tenths of an eV or, in the widest, by over 2 eV, so levels may lie further from one edge or both than is given, and one just inside the true gap may be missed."]}, "run_times": {"this_property": ["Our DFT code, r²SCAN single point, 2 runs (28 atoms): 24 s (12 k-points) and 89 s (60 k-points) on 4 vCPUs (Intel Xeon).", "Our DFT code, r²SCAN single point with band energies, 3 runs (28 atoms): from 26 s (12 k-points, bands at 13 k-points) to 70 s (36 k-points, bands at 4 k-points) on 4 vCPUs, summing to 2.3 min.", "Our DFT code, HSE06 single point with band energies (28 atoms, 8 k-points, bands at 2 k-points): 3.4 min on 32 vCPUs (Intel Xeon).", "Our DFT code, r²SCAN DFPT Γ-point phonons, permittivity and Born charges with their ground state (28 atoms, 12 k-points, 72-point k-mesh for the field's response in a reduced basis): 9.1 min on 16 vCPUs (AMD EPYC).", "pydefect, finite-size charge corrections, 17 runs: 2 to 9 s each on 4 vCPUs, summing to 64 s.", "Its runs, timed or not, include those on the perfect crystal, and the semilocal search for the defect's structures."]}}